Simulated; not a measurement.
{"formula": "HfPt9Ga2", "space_group": "P4/mmm", "property": "electric field gradients and quadrupole couplings", "method": {"name": "r²SCAN", "program": "dft", "known_error": "These runs use's own PAW data, which differ from the ground state's."}, "notes": ["The gradients are for atoms at rest. Vzz is the tensor's principal value of largest size. A coupling is the size of eQVzz/h, for the isotope's tabulated quadrupole moment Q (Stone, IAEA, INDC(NDS)-0833, 2021). A site's number counts its element's sites in the structure's order.", "Spin–orbit coupling is left out, which can move the gradients at and beside Hf and Pt. In our tests it moved some heavy elements' by next to nothing, and Bi's in Bi₂Se₃ by over half."], "caution": "Some of these results are doubtful; see the notes after them.", "structure": {"cell": {"a": 3.952, "c": 11.777}, "sites": [["Hf", "1a", 0, 0, 0], ["Pt", "1c", 0.5, 0.5, 0], ["Pt", "2e", 0, 0.5, 0.5], ["Pt", "2h", 0.5, 0.5, 0.3352], ["Pt", "4i", 0, 0.5, 0.1698], ["Ga", "2g", 0, 0, 0.3398]], "relaxed_in": "r²SCAN", "starting_structure": "a calculated one, made by putting other elements into a structure from the Materials Project or the Crystallography Open Database and relaxing it with the learned potential PET-OMat"}, "values": {"sites": {"Hf": {"Vzz_1e21_V_per_m2": -0.45, "asymmetry": 0.0, "isotope": "177Hf", "quadrupole_coupling_size_MHz": 36.4, "highest_NQR_line_MHz": 7.8}, "Pt1": {"Vzz_1e21_V_per_m2": -8.97, "asymmetry": 0.0, "Vzz_axis": "along c"}, "Pt2": {"Vzz_1e21_V_per_m2": -14.6, "asymmetry": 0.01, "Vzz_axis": "at right angles to c"}, "Pt3": {"Vzz_1e21_V_per_m2": -12.5, "asymmetry": 0.0, "Vzz_axis": "along c"}, "Pt4": {"Vzz_1e21_V_per_m2": -10.5, "asymmetry": 0.04, "Vzz_axis": "at right angles to c"}, "Ga": {"Vzz_1e21_V_per_m2": 0.15, "asymmetry": 0.0, "isotope": "69Ga", "quadrupole_coupling_size_MHz": 0.627, "highest_NQR_line_MHz": 0.313}}}, "ground_state": {"method": "r²SCAN", "program": "dft", "energy_above_hull_meV_per_atom": 4, "magnetic_order": "none"}, "notes_on_the_results": {"notes": ["By Löwdin's projections in the DFT code, Pt2's d orbitals hold 8.97 electrons, and dxy + dx²−y² − (dxz + dyz)/2 − dz² is +0.04, with z along the axis of Vzz; Pt3's d orbitals hold 8.97 electrons, and dxy + dx²−y² − (dxz + dyz)/2 − dz² is +0.06, with z along the axis of Vzz; Pt4's d orbitals hold 8.96 electrons, and dxy + dx²−y² − (dxz + dyz)/2 − dz² is +0.03, with z along the axis of Vzz. These counts move charge from anions to cations, so they compare only between sites with like neighbours, and to about 0.03 electron. A positive imbalance makes Vzz more positive, but uneven p orbitals, which aren't counted, often outweigh it.", "The gradient at Pt1, Pt2, Pt3 and Pt4 is what is left of large parts that cancel.", "At Hf and Ga, a coarser mesh of k-points may change the gradient by up to a quarter, or by 0.04 × 10²¹ V/m² where it is small.", "We haven't compared a gradient at Pt1, Pt2, Pt3 and Pt4 with measurement, so the known error doesn't cover it."]}, "run_times": {"this_property": ["r²SCAN single point with electric field gradients (12 atoms, 1,014 k-points): 57 s on 4 vCPUs (Intel Xeon).", "r²SCAN single point with electric field gradients on a coarser k-mesh as a check (12 atoms, 486 k-points): 36 s on 4 vCPUs (Intel Xeon).", "r²SCAN single point (12 atoms, 486 k-points): 33 s on 4 vCPUs (AMD EPYC).", "Together these used 8.4 vCPU-minutes."]}}